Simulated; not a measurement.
{"material": "amorphous P₂O₅ on monolayer MoSe₂", "family": "amorphous insulators on monolayer channels", "design": {"channel": "MoSe2", "host": "P", "guest": null, "share": 0.5, "nitrogen": 0}, "what": "one periodic stack of amorphous P₂O₅ and monolayer MoSe₂, with two interfaces", "formula": "Mo12H8O99P38Se24", "method": "A stack is periodic, with one perfect trigonal prismatic sheet of 12 formula units between the two faces of a film of the insulator. The film was melted and quenched alone by the learned potential PET-MAD, with every mass set to 25 u, and four hydrogens on each face, which extra anions balance (two H₂O in an oxide). Restraints kept it within 21 Å, the anions apart, and each hydrogen on an anion near its face. That potential, with D3's dispersion, laid the sheet on the film and set the stack's height. Then r²SCAN+rVV10 relaxed its atoms for up to about eight steps at Γ, and r²SCAN at one other k-point lined up the sheet and the film's middle by the potentials at their atoms. The insulator's edges are medians over 6 cells of the glass alone, which PET-MAD quenched and r²SCAN relaxed. They are from PBE0 with 1/ε∞ of exact exchange, in one snapshot of PET-MAD's zero-point and 300 K vibrations. The sheet is cut from the 2H crystal, as r²SCAN+rVV10 relaxes that. Its edges are the free sheet's in HSE06, each moved as spin–orbit coupling moves r²SCAN's. The code is our DFT code, but for the crystal, the spin–orbit shifts and the glass's ε∞, which are VASP's.", "check_against_measurements": {"summary": "This method failed its check, against 20 barriers for holes by photoemission on MoS₂ and WS₂ of one or more layers. A change of insulator was 1.31 eV off (root mean square), where 0.5 was allowed and predicting no change gives 1.28. The values were 1.0 eV off, and the worst, one each of TiO₂ and ZnO, 2.5 eV. Three changes of channel on silica were 0.95 eV off, against 0.57. Six conduction edges by internal photoemission were from 0.4 eV too low to 1.4 eV too high. These figures are from before hydrogen was tethered to the anions in the melt. The channel's gap, which the barrier for electrons subtracts, is unchecked, as are the density, the permittivity and the bonds.", "properties": {}}, "caveats": ["The barriers rest on the dipoles of the film's faces, which the potential and the assumed amount of hydrogen set, and the standard errors leave that out. The potential feels no long-range field, and nothing keeps a film unpolarised. So a stack's barriers are for the film's middle, between faces whose own can differ by 2 eV. An insulator that is grown on a sheet may meet it quite differently, and its screening of the sheet's gap isn't included.", "A stack has a gap if r²SCAN gives it over 0.3 eV at its one k-point. The others are averaged in, and the mean is unsound if they are the majority.", "By our own rule, a cell is partly crystallised if its cations' strongest Bragg peak is over half a perfect crystal's. Glassy ones have 0.15 to 0.4 of it, and some lie between.", "The hybrid's gaps of these glasses can miss those of real films by about 2 eV either way. Silica's is 9.9 eV against a measured 8.9 (Afanas'ev and Stesmans, 2000).", "The quick quench leaves defects in some films, such as molecules of water, or silicon with under four anions."], "this_stack": {"electron_barrier_ev": 4.012, "hole_barrier_ev": 3.098, "r2scan_gap_at_one_k_point_ev": 0.192}, "mean_of_all_stacks": {"electron_barrier_ev": 2.018, "hole_barrier_ev": 5.092, "percent_with_a_gap": 81.25}, "partly_crystallised": false, "strongest_bragg_peak_of_the_cations": 0.189, "closest_pair_across_without_hydrogen": {"atoms": "Se–O", "angstrom": 2.8}, "hydrogens_on_no_anion": 0, "oxygens_with_two_or_more_hydrogens": 0, "quench_ps": 15.0, "structure_from_learned_potential": {"lattice_angstrom": [[11.46, 0.0, 0.0], [-5.73, 9.924, 0.0], [0.0, 0.0, 27.887]], "sites_fractional": [["Mo", 0.1638, 0.6696, 0.062], ["Se", 0.8303, 0.3386, 0.0053], ["Se", 0.8301, 0.336, 0.1226], ["Mo", 0.3296, 0.0029, 0.0625], ["Se", 0.9948, 0.6683, 0.0034], ["Se", 0.9994, 0.6719, 0.1217], ["Mo", 0.1632, 0.1694, 0.0624], ["Se", 0.8298, 0.8355, 0.0031], ["Se", 0.83, 0.8369, 0.1219], ["Mo", 0.3303, 0.5024, 0.0625], ["Se", 0.9972, 0.171, 0.003], ["Se", 0.9955, 0.1675, 0.1215], ["Mo", 0.4947, 0.8338, 0.0615], ["Se", 0.1631, 0.5012, 0.0029], ["Se", 0.1646, 0.5046, 0.1216], ["Mo", 0.4966, 0.3361, 0.0635], ["Se", 0.1634, 0.0036, 0.0029], ["Se", 0.1633, 0.003, 0.1222], ["Mo", 0.6626, 0.6692, 0.0628], ["Se", 0.3308, 0.3355, 0.0034], ["Se", 0.3287, 0.3358, 0.1222], ["Mo", 0.8298, 0.0023, 0.0619], ["Se", 0.4961, 0.6671, 0.0026], ["Se", 0.4956, 0.6698, 0.122], ["Mo", 0.6634, 0.1689, 0.0634], ["Se", 0.3293, 0.8367, 0.0022], ["Se", 0.3296, 0.8359, 0.1211], ["Mo", 0.8299, 0.5038, 0.064], ["Se", 0.4984, 0.1702, 0.0045], ["Se", 0.496, 0.1683, 0.1227], ["Mo", 0.997, 0.837, 0.0626], ["Se", 0.6635, 0.5022, 0.0041], ["Se", 0.6626, 0.5041, 0.1232], ["Mo", 0.9972, 0.3363, 0.0632], ["Se", 0.6633, 0.0034, 0.0029], ["Se", 0.66, 0.9976, 0.1203], ["O", 0.0471, 0.9428, 0.7985], ["P", 0.0272, 0.4454, 0.2424], ["O", 0.9792, 0.9163, 0.3901], ["O", 0.7417, 0.8295, 0.7119], ["P", 0.7553, 0.3088, 0.723], ["O", 0.3641, 0.6361, 0.3733], ["P", 0.0407, 0.3923, 0.7135], ["O", 0.5732, 0.0377, 0.6238], ["O", 0.5271, 0.2767, 0.8278], ["P", 0.2081, 0.7317, 0.6223], ["O", 0.0125, 0.5896, 0.4893], ["O", 0.3917, 0.8489, 0.3028], ["P", 0.3556, 0.4921, 0.3714], ["O", 0.3895, 0.3861, 0.8127], ["P", 0.79, 0.9698, 0.6816], ["P", 0.0644, 0.8101, 0.6919], ["O", 0.4451, 0.4112, 0.5016], ["O", 0.6467, 0.2063, 0.6867], ["O", 0.6011, 0.9569, 0.3762], ["P", 0.9793, 0.1963, 0.791], ["O", 0.4776, 0.3079, 0.7416], ["P", 0.6679, 0.0649, 0.2455], ["O", 0.7248, 0.7291, 0.3388], ["O", 0.2315, 0.053, 0.4221], ["O", 0.6647, 0.7825, 0.9006], ["O", 0.8398, 0.606, 0.3851], ["O", 0.1987, 0.61, 0.436], ["O", 0.8762, 0.6887, 0.2217], ["P", 0.9798, 0.8772, 0.5223], ["O", 0.7183, 0.8781, 0.4945], ["O", 0.4313, 0.9786, 0.7003], ["P", 0.4253, 0.279, 0.7898], ["P", 0.6282, 0.7304, 0.8479], ["O", 0.4922, 0.6398, 0.4991], ["P", 0.4044, 0.4512, 0.8643], ["P", 0.1423, 0.0737, 0.8176], ["P", 0.0731, 0.5002, 0.4647], ["P", 0.6064, 0.7643, 0.6118], ["P", 0.8506, 0.2637, 0.4187], ["O", 0.625, 0.5037, 0.4544], ["O", 0.6803, 0.5966, 0.6835], ["O", 0.8868, 0.1688, 0.4371], ["O", 0.7284, 0.9041, 0.6281], ["O", 0.9393, 0.9115, 0.5665], ["O", 0.3403, 0.8292, 0.3964], ["O", 0.9376, 0.2288, 0.8414], ["P", 0.2124, 0.6827, 0.7246], ["O", 0.1015, 0.7704, 0.6414], ["O", 0.1595, 0.0883, 0.8725], ["O", 0.6557, 0.3928, 0.5331], ["O", 0.2606, 0.696, 0.6702], ["P", 0.5235, 0.29, 0.885], ["O", 0.6631, 0.9956, 0.6994], ["O", 0.532, 0.6189, 0.7477], ["O", 0.8925, 0.8893, 0.2563], ["O", 0.1139, 0.8804, 0.2453], ["O", 0.2917, 0.1385, 0.7959], ["O", 0.9588, 0.4215, 0.4264], ["O", 0.0963, 0.8277, 0.5268], ["O", 0.3059, 0.6899, 0.7605], ["O", 0.9675, 0.5181, 0.2183], ["O", 0.0728, 0.9395, 0.6926], ["P", 0.2501, 0.6756, 0.3829], ["O", 0.5476, 0.2302, 0.374], ["P", 0.9702, 0.8088, 0.2556], ["P", 0.4951, 0.9196, 0.4112], ["O", 0.177, 0.5277, 0.2564], ["O", 0.6547, 0.3196, 0.9055], ["O", 0.3833, 0.4678, 0.4259], ["O", 0.3961, 0.1756, 0.9041], ["O", 0.0329, 0.9749, 0.4793], ["O", 0.1019, 0.4253, 0.4994], ["O", 0.4936, 0.9788, 0.5379], ["O", 0.0843, 0.7975, 0.4371], ["O", 0.7569, 0.4456, 0.7147], ["P", 0.4766, 0.9282, 0.5862], ["O", 0.2792, 0.4018, 0.8907], ["P", 0.8188, 0.1319, 0.8764], ["P", 0.7969, 0.5642, 0.6767], ["P", 0.5631, 0.1963, 0.4225], ["P", 0.0882, 0.9559, 0.4246], ["O", 0.4875, 0.8979, 0.8879], ["O", 0.5184, 0.0272, 0.2337], ["O", 0.4773, 0.6067, 0.8559], ["P", 0.5671, 0.3832, 0.4947], ["P", 0.605, 0.6087, 0.3083], ["P", 0.0224, 0.7267, 0.4838], ["O", 0.0164, 0.3226, 0.2142], ["O", 0.6903, 0.0747, 0.8437], ["O", 0.8883, 0.3267, 0.6969], ["O", 0.5383, 0.6943, 0.6619], ["O", 0.6224, 0.9167, 0.2616], ["O", 0.0363, 0.3401, 0.7667], ["P", 0.6171, 0.6806, 0.7067], ["O", 0.5166, 0.4283, 0.8894], ["O", 0.8291, 0.2695, 0.3631], ["O", 0.8084, 0.2282, 0.9117], ["O", 0.1416, 0.6369, 0.3493], ["O", 0.9195, 0.6861, 0.704], ["O", 0.772, 0.1261, 0.2077], ["O", 0.1619, 0.6318, 0.5848], ["O", 0.7156, 0.1659, 0.2899], ["O", 0.1565, 0.7845, 0.7286], ["O", 0.5923, 0.8339, 0.8217], ["P", 0.4542, 0.8645, 0.2561], ["O", 0.1112, 0.1932, 0.802], ["O", 0.5523, 0.6337, 0.2648], ["O", 0.6351, 0.6816, 0.5805], ["O", 0.4914, 0.0407, 0.4368], ["O", 0.0714, 0.5421, 0.7236], ["O", 0.4921, 0.5228, 0.3474], ["O", 0.7173, 0.2547, 0.4395], ["P", 0.5067, 0.5401, 0.4619], ["O", 0.3903, 0.7654, 0.2168], ["O", 0.4974, 0.8016, 0.5931], ["P", 0.8147, 0.6541, 0.3405], ["O", 0.7197, 0.7022, 0.8215], ["O", 0.9449, 0.379, 0.2913], ["P", 0.5488, 0.9402, 0.8354], ["O", 0.8443, 0.0301, 0.8985], ["O", 0.941, 0.7353, 0.3082], ["O", 0.8237, 0.5368, 0.6287], ["P", 0.5964, 0.7795, 0.4708], ["O", 0.9232, 0.1463, 0.3091], ["O", 0.2307, 0.3841, 0.3527], ["O", 0.8719, 0.0817, 0.766], ["O", 0.7444, 0.2711, 0.7729], ["O", 0.5989, 0.6855, 0.4294], ["O", 0.4684, 0.9648, 0.8014], ["O", 0.1265, 0.3745, 0.6801], ["O", 0.5075, 0.2478, 0.4642], ["O", 0.4969, 0.8313, 0.4549], ["P", 0.5668, 0.046, 0.6813], ["O", 0.6943, 0.5362, 0.3066], ["P", 0.8637, 0.2316, 0.313], ["O", 0.3307, 0.8752, 0.6082], ["O", 0.8869, 0.7271, 0.4952], ["H", 0.9265, 0.9654, 0.2783], ["H", 0.9066, 0.6209, 0.2208], ["H", 0.2375, 0.6183, 0.2429], ["H", 0.9222, 0.2444, 0.2115], ["H", 0.4179, 0.9216, 0.8917], ["H", 0.7436, 0.2656, 0.9052], ["H", 0.7425, 0.8782, 0.9017], ["H", 0.2545, 0.128, 0.8855]]}, "structure_after_r2scan": {"lattice_angstrom": [[11.46, 0.0, 0.0], [-5.73, 9.924, 0.0], [0.0, 0.0, 27.887]], "sites_fractional": [["Mo", 0.1626, 0.6765, 0.0627], ["Se", 0.8281, 0.3442, 0.0057], ["Se", 0.8273, 0.3409, 0.1241], ["Mo", 0.3228, 0.0069, 0.0629], ["Se", 0.9915, 0.6714, 0.0039], ["Se", 0.9954, 0.6742, 0.1231], ["Mo", 0.1621, 0.1757, 0.0629], ["Se", 0.8282, 0.8407, 0.0034], ["Se", 0.827, 0.8414, 0.123], ["Mo", 0.3241, 0.5064, 0.0628], ["Se", 0.9929, 0.1736, 0.0034], ["Se", 0.9918, 0.1695, 0.1223], ["Mo", 0.4909, 0.8345, 0.0614], ["Se", 0.1577, 0.5055, 0.0033], ["Se", 0.1601, 0.5084, 0.1228], ["Mo", 0.4936, 0.3372, 0.0637], ["Se", 0.1579, 0.007, 0.0031], ["Se", 0.1586, 0.0072, 0.1232], ["Mo", 0.6616, 0.6761, 0.0631], ["Se", 0.3286, 0.3406, 0.0035], ["Se", 0.327, 0.3408, 0.1229], ["Mo", 0.8228, 0.0056, 0.0624], ["Se", 0.4924, 0.6693, 0.0023], ["Se", 0.4921, 0.6726, 0.1225], ["Mo", 0.6627, 0.1755, 0.064], ["Se", 0.326, 0.8415, 0.0024], ["Se", 0.3283, 0.8418, 0.1218], ["Mo", 0.8237, 0.5077, 0.0648], ["Se", 0.4945, 0.1718, 0.0046], ["Se", 0.4924, 0.1709, 0.1235], ["Mo", 0.9934, 0.8382, 0.0635], ["Se", 0.6596, 0.5069, 0.0042], ["Se", 0.6573, 0.5078, 0.1239], ["Mo", 0.9931, 0.3379, 0.0641], ["Se", 0.6581, 0.0071, 0.0027], ["Se", 0.6542, 0.0008, 0.1212], ["O", 0.0575, 0.9471, 0.7983], ["P", 0.0275, 0.4388, 0.2454], ["O", 0.9759, 0.9184, 0.3885], ["O", 0.7453, 0.8295, 0.7098], ["P", 0.7604, 0.3103, 0.7213], ["O", 0.3577, 0.6315, 0.3733], ["P", 0.0447, 0.3919, 0.7118], ["O", 0.578, 0.0402, 0.6225], ["O", 0.5339, 0.2802, 0.829], ["P", 0.2116, 0.7361, 0.6193], ["O", 0.0062, 0.5919, 0.487], ["O", 0.3942, 0.8295, 0.3001], ["P", 0.3491, 0.4877, 0.3719], ["O", 0.3963, 0.3898, 0.8135], ["P", 0.7929, 0.971, 0.6802], ["P", 0.0697, 0.8128, 0.6901], ["O", 0.4292, 0.3982, 0.5011], ["O", 0.65, 0.207, 0.6857], ["O", 0.5967, 0.9485, 0.3787], ["P", 0.9847, 0.1979, 0.7895], ["O", 0.4887, 0.3157, 0.7425], ["P", 0.671, 0.0615, 0.246], ["O", 0.7213, 0.7282, 0.3421], ["O", 0.2287, 0.0584, 0.4199], ["O", 0.6746, 0.7836, 0.9006], ["O", 0.8358, 0.6075, 0.3899], ["O", 0.1908, 0.6083, 0.4343], ["O", 0.8763, 0.6864, 0.2256], ["P", 0.9769, 0.8809, 0.5205], ["O", 0.6999, 0.8729, 0.4962], ["O", 0.4332, 0.9793, 0.6983], ["P", 0.4344, 0.2848, 0.7905], ["P", 0.6373, 0.7308, 0.8481], ["O", 0.4783, 0.6299, 0.5008], ["P", 0.4124, 0.4566, 0.8649], ["P", 0.1505, 0.0797, 0.8166], ["P", 0.0664, 0.5008, 0.4642], ["P", 0.6099, 0.7666, 0.6101], ["P", 0.8477, 0.2575, 0.421], ["O", 0.6162, 0.4992, 0.4578], ["O", 0.684, 0.5966, 0.6824], ["O", 0.8894, 0.1687, 0.4412], ["O", 0.7312, 0.9062, 0.6267], ["O", 0.9355, 0.9136, 0.5647], ["O", 0.3338, 0.826, 0.3937], ["O", 0.9459, 0.2294, 0.8406], ["P", 0.2157, 0.682, 0.7213], ["O", 0.1055, 0.7744, 0.6391], ["O", 0.1646, 0.0975, 0.8715], ["O", 0.6327, 0.3736, 0.5356], ["O", 0.2617, 0.6956, 0.6667], ["P", 0.5292, 0.295, 0.8862], ["O", 0.6644, 0.9947, 0.6983], ["O", 0.5356, 0.6204, 0.746], ["O", 0.8951, 0.8885, 0.2598], ["O", 0.1141, 0.875, 0.2498], ["O", 0.3007, 0.144, 0.796], ["O", 0.9509, 0.4173, 0.4268], ["O", 0.0918, 0.8295, 0.5252], ["O", 0.3108, 0.6894, 0.7565], ["O", 0.969, 0.5141, 0.2226], ["O", 0.0813, 0.9435, 0.6922], ["P", 0.2435, 0.6714, 0.3813], ["O", 0.5515, 0.2225, 0.373], ["P", 0.9703, 0.8061, 0.2598], ["P", 0.4862, 0.9118, 0.4117], ["O", 0.1779, 0.5193, 0.2594], ["O", 0.6581, 0.3204, 0.9074], ["O", 0.3731, 0.4616, 0.4264], ["O", 0.3991, 0.1839, 0.905], ["O", 0.0308, 0.9795, 0.4775], ["O", 0.0978, 0.4304, 0.4998], ["O", 0.4995, 0.9823, 0.5363], ["O", 0.0837, 0.802, 0.4356], ["O", 0.765, 0.4479, 0.7119], ["P", 0.4815, 0.9317, 0.5846], ["O", 0.2877, 0.407, 0.8917], ["P", 0.8265, 0.1355, 0.876], ["P", 0.802, 0.5668, 0.6746], ["P", 0.5604, 0.1896, 0.4223], ["P", 0.0858, 0.9598, 0.4228], ["O", 0.4932, 0.895, 0.885], ["O", 0.5209, 0.0218, 0.235], ["O", 0.4836, 0.6118, 0.8555], ["P", 0.5527, 0.3723, 0.4954], ["P", 0.6035, 0.6069, 0.3113], ["P", 0.0183, 0.7299, 0.4817], ["O", 0.0178, 0.3189, 0.2157], ["O", 0.697, 0.0783, 0.844], ["O", 0.8921, 0.3243, 0.6951], ["O", 0.5416, 0.6944, 0.66], ["O", 0.629, 0.9127, 0.2602], ["O", 0.0397, 0.3418, 0.7655], ["P", 0.6204, 0.6809, 0.7049], ["O", 0.5265, 0.4357, 0.8896], ["O", 0.8255, 0.2558, 0.3652], ["O", 0.8199, 0.2355, 0.9106], ["O", 0.1358, 0.6318, 0.3473], ["O", 0.9237, 0.6899, 0.7017], ["O", 0.774, 0.1267, 0.208], ["O", 0.1656, 0.6393, 0.5808], ["O", 0.716, 0.1582, 0.2913], ["O", 0.1602, 0.7836, 0.7262], ["O", 0.6121, 0.8402, 0.821], ["P", 0.4611, 0.8567, 0.2536], ["O", 0.1185, 0.1968, 0.799], ["O", 0.5529, 0.6321, 0.2673], ["O", 0.6391, 0.6855, 0.5783], ["O", 0.483, 0.0337, 0.4367], ["O", 0.0741, 0.5417, 0.7211], ["O", 0.4877, 0.5194, 0.3493], ["O", 0.712, 0.2447, 0.4413], ["P", 0.4946, 0.5316, 0.4634], ["O", 0.4018, 0.7649, 0.2122], ["O", 0.5003, 0.804, 0.5919], ["P", 0.8124, 0.6544, 0.3447], ["O", 0.7238, 0.6939, 0.8225], ["O", 0.9459, 0.3691, 0.2942], ["P", 0.5599, 0.9408, 0.8334], ["O", 0.8499, 0.0333, 0.899], ["O", 0.939, 0.7327, 0.3124], ["O", 0.8287, 0.5419, 0.6262], ["P", 0.5805, 0.7703, 0.4723], ["O", 0.921, 0.1349, 0.3106], ["O", 0.225, 0.3798, 0.3526], ["O", 0.8762, 0.0829, 0.7651], ["O", 0.751, 0.2758, 0.7715], ["O", 0.5881, 0.6787, 0.4314], ["O", 0.4813, 0.9623, 0.7977], ["O", 0.1323, 0.3743, 0.6793], ["O", 0.5007, 0.243, 0.4618], ["O", 0.4779, 0.8179, 0.4552], ["P", 0.5695, 0.0464, 0.68], ["O", 0.6931, 0.5349, 0.3109], ["P", 0.863, 0.2215, 0.3151], ["O", 0.3357, 0.8799, 0.6066], ["O", 0.8833, 0.7314, 0.4927], ["H", 0.9262, 0.9634, 0.2824], ["H", 0.9068, 0.6189, 0.2248], ["H", 0.2322, 0.613, 0.2489], ["H", 0.9236, 0.2408, 0.2126], ["H", 0.4133, 0.903, 0.8868], ["H", 0.7534, 0.2702, 0.9049], ["H", 0.7509, 0.8803, 0.9018], ["H", 0.2582, 0.1358, 0.8856]]}, "definitions": "The barrier for holes is the channel's valence edge less the insulator's, and that for electrons is the insulator's conduction edge less the channel's. By our own rule, the glass's valence edge passes over one filled level for every 20 anions, which in oxides usually puts it 0.2 to 0.7 eV under the highest, and with nitrogen can put it further. Its conduction edge passes over up to as many empty levels that are spread over fewer than ten atoms.", "run_times": ["r²SCAN and HSE06 on the channel in our DFT code, 2 runs (3 to 12 atoms): 10 to 58 s each on 16 vCPUs (AMD EPYC).", "melt, quench and vibrations of the glass with PET-MAD, 6 runs (112 atoms): 2,227 to 4,585 s each on 4 vCPUs (AMD EPYC).", "r²SCAN relaxation of the glass in our DFT code, 6 runs (112 atoms): 419 to 1,302 s each on 16 vCPUs (AMD EPYC, Intel Xeon).", "levels of the glass in our DFT code, once with HSE06 and twice with dielectric-dependent PBE0, 6 runs (112 atoms): 231 to 445 s each on 16 vCPUs (AMD EPYC, Intel Xeon).", "melt and quench of the film with PET-MAD, 16 runs (145 atoms): 1,246 to 2,628 s each on 4 vCPUs (AMD EPYC, Intel Xeon).", "relaxation of the sheet on the film with PET-MAD and D3, 16 runs (181 atoms): 330 to 642 s each on 4 vCPUs (AMD EPYC, Intel Xeon).", "r²SCAN+rVV10 relaxation of the stack in our DFT code, 16 runs (181 atoms): 85 to 397 s each on 16 vCPUs (AMD EPYC, Intel Xeon)."]}